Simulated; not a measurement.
{"formula": "ZrSiS", "space_group": "P4/nmm", "property": "relaxed structure and ground state", "method": {"name": "PBE+D3", "program": "dft", "in_general": "The crystal is relaxed with density functional theory in a plane-wave PAW code, using PBE+D3, with spin. That is PBE, a GGA functional, with the D3(BJ) correction for dispersion forces. DFT starts from a learned potential's guess (PET-MAD or PET-OMat) where that lies near the starting structure, and from the starting structure too where the guess goes far. A few collinear magnetic orders are tried wherever a moment survives, and the relaxation keeps the starting symmetry unless such an order lowers it. All this is at 0 K, for perfectly ordered crystals, without zero-point energy, spin–orbit coupling or a Hubbard U."}, "structure": {"origin_choice": 2, "cell": {"a": 3.514, "c": 8.039}, "sites": [["Zr", "2c", 0.25, 0.25, 0.27], ["Si", "2a", 0.75, 0.25, 0], ["S", "2c", 0.25, 0.25, 0.6208]], "relaxed_in": "PBE+D3", "starting_structure": "a measured one from the Crystallography Open Database", "before_relaxation": {"space_group": "P4/nmm", "origin_choice": 2, "cell": {"a": 3.55, "c": 8.07}, "sites": [["Zr", "2c", 0.25, 0.25, 0.271], ["Si", "2a", 0.75, 0.25, 0], ["S", "2c", 0.25, 0.25, 0.622]]}}, "values": {"volume_Å3_per_atom": 16.55, "density_g_per_cm3": 5.06, "formation_energy_eV_per_atom": -1.364, "band_gap_eV": 0.0, "magnetic_order": "none"}, "measured": ["Measured at an unlisted temperature: a = 3.550 Å and c = 8.070 Å (Onken et al., Zeitschrift für anorganische und allgemeine Chemie 333, 267, 1964; COD 1538429). The relaxed volume is 2.4% smaller. In the measured cell, the relaxed fractional coordinates put every atom within 0.01 Å of its measured place."], "notes_on_the_results": {"notes": ["Relaxed ZrSiS: space group P4/nmm, 6 atoms in the primitive cell, 16.55 Å³ per atom, 5.06 g/cm³", "Neighbours: Zr has 5 S (4 at 2.64 and 1 at 2.82 Å), 4 Si at 2.79 Å and 4 Zr at 3.51 Å. Si has 4 Si at 2.48 Å and 4 Zr at 2.79 Å. S has 5 Zr (4 at 2.64 and 1 at 2.82 Å) [SZr₅ square pyramid].", "Formation energy: −1.364 eV per atom, from hcp Zr (space group P6_3/mmc), Si (space group Fd-3m) and orthorhombic S₈ (space group Fddd).", "Magnetism: no moments. No lower state came from starting with parallel spins.", "Band gap (PBE+D3): none, as the valence and conduction bands overlap, by at least 0.48 eV. The density of states at the Fermi level, averaged over about 0.1 eV, is 0.14 per eV per atom."]}, "run_times": {"this_calculation": ["PBE+D3 single point, 5 runs (6 atoms): from 2 s (294 k-points, light settings) to 7 s (294 k-points, spin-polarised, light settings) on 4 vCPUs (Intel Xeon), summing to 24 s.", "PBE+D3 relaxation (6 atoms, 384 k-points, 6 steps): 30 s on 4 vCPUs (Intel Xeon).", "PBE+D3 single point with band energies, 4 runs (6 atoms, 432 k-points): from 4 s (bands at 23 k-points) to 20 s (bands at 656 k-points) on 4 vCPUs (Intel Xeon), summing to 42 s.", "s-dftd3, D3 dispersion energies at several volumes (6 atoms): 1 s on 4 vCPUs (AMD EPYC).", "Together these used 6.5 vCPU-minutes."]}}